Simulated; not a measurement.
{"step": "SiI3OH* → SiI3* + OH*", "face": "hexagonal MoSi₂(10-11)", "about": "Part of a network of reactions for the thermal atomic layer deposition of MoSi2 on itself. The slab was cut from the crystal at rev-vdW-DF2's lattice (a = 4.612, c = 6.600 Å), and is 6.8 Å thick, with its lowest 45% of atoms held and Si outermost. In rev-vdW-DF2 it had the lowest surface energy, by only 0.7%, of 24 endings of 6 low-index faces that aren't polar, each in its smallest cell, at chemical potentials midway between those of the film's equilibria with its two neighbouring solids. In rev-vdW-DF2's tests of this slab with Cl, CO and an adatom, a finer k-mesh than the energies' moved an energy of adsorption by up to 0.02 eV (1.5%), a wider cell (where the site was the same) by 0.02 eV (1.3%), and more held layers by 0.03 eV (2.0%), where the percentages are of those energies' mean size. The solid MoSi2 of a cycle's reactions is the usual form, against which this one's static energy is +0.028 eV an atom in rev-vdW-DF2. The film is taken to be this form of the crystal, though it may grow in another, or be amorphous.", "method": "Plane-wave PAW DFT in our DFT code. rev-vdW-DF2 made the structures and vibrations, from starts that learned potentials proposed, and r²SCAN+rVV10, optB88-vdW and RPBE are single points on those structures. optB88-vdW is close kin to rev-vdW-DF2, so their agreement shows little, and RPBE has no dispersion, so it binds large fragments too weakly. A star marks what is adsorbed. Each fragment is alone in its cell on a clean face, where a film that grows is crowded and rough. Energies are electronic, with no zero-point energy unless they say so. The slab is Mo18Si42, with its lowest 27 atoms held, in a cell of 1.07 nm² by 25 Å, with a dipole correction. Its k-mesh is 2×2 shifted for structures and 3×3 for energies, which are extrapolated from a Gaussian smearing of 0.2 eV. Each energy had a search for lower electronic states. rev-vdW-DF2's also tested for a magnet, and the other methods have spin only where it found one. Wavenumbers are with the slab held still, so by the reduced mass the stretch of a bond to one of its atoms is too low, by up to about half where that atom is much the lighter. Reactants and products are each at their lowest found, and apart, from runs that aren't among those timed here. For a metal complex that any cycle doses, a whole silane, H2, O2, O3 and N2O, that is only among the forms in which it lands from the gas. Free molecules and solids were relaxed in rev-vdW-DF2 too, in cells and meshes of their own, and each method has one cutoff for them and the slab. Atoms count as bonded within 1.22 times the sum of their covalent radii plus 0.1 Å, and hollows of different stacking aren't told apart.", "search": "The learned potential PET-MAD began 36 scans and 80 guesses with the bonds half made, and refined the lowest, which it also tried at 24 other places. Another learned potential climbed from 32 copies of the lowest tops. DFT tried 1 of the lowest paths, and a lower one may exist. Moves between sites and conformers are taken to be faster than the step. One calculator jumped between all these structures, which is the likely cause of any warning on its trajectory's energy.", "known_errors": ["Against 15 barriers of small molecules on Ru, Rh, Ir and NiAl, derived from measurements (three are those of functionals that match molecular beams, one of them RPBE), the mean absolute error was 0.41 eV (46% of the mean size) in rev-vdW-DF2, 0.50 (55%) in r²SCAN+rVV10, 0.35 (39%) in optB88-vdW and 0.16 (18%) in RPBE. On average rev-vdW-DF2 put the 7 from the gas 0.56 eV (77%) too low, the 5 splittings on the surface 0.29 eV (31%) too low and the 3 recombinations 0.28 eV (22%) too high. In rev-vdW-DF2, 29 differences between them of over 0.2 eV (0.87 on average) were 58% off, and 86% had the right sign. So rev-vdW-DF2 missed our pass mark (0.2 eV and 25%, with differences under 50% off and 85% right in sign). RPBE met it. Trends between faces are barely tested. No measured case had a halogen, a precursor or a large ligand, or was on Mo or a silicide.", "A random 162 steps were searched again on PET-MAD alone, about three times as hard and from another seed. In rev-vdW-DF2 its top was over 0.1 eV lower (about 14% of a typical barrier) in 24, and that much higher in 11. Only 10 of the lower ones were converged saddles that lead to the products, and those were at most 0.5 eV lower.", "As a test of the program alone, VASP made r²SCAN+rVV10 single points on the same structures for 1099 steps of smaller fragments without spin. Its barriers differed from our DFT code's by a mean 0.004 eV (0.6% of their mean size), and by at most 0.03."], "outcome": "The top is a saddle that was converged on DFT's forces, with a negative curvature along its mode. DFT relaxations from its two sides gave the structures before and after it. Those could stop at 0.05 eV/Å, so either may be a shelf and no true minimum.", "top_above_the_reactants_eV": {"rev-vdW-DF2": 0.77, "r²SCAN+rVV10": 0.78, "optB88-vdW": 0.79, "RPBE": 1.35, "range": "0.58 eV, 63% of their mean size (0.02 eV without RPBE)"}, "top_above_the_free_molecule_eV": {"rev-vdW-DF2": -0.05, "r²SCAN+rVV10": -0.06, "optB88-vdW": -0.14, "RPBE": 1.53, "range": "1.67 eV, 375% of their mean size (0.09 eV without RPBE)", "signs": "differ, but only by RPBE's"}, "rates": {"about": "By transition-state theory, at kT/h over the highest in free energy of the top and the two sides, with no tunnelling, diffusion or count of equivalent paths. Where two fragments meet, a constant is per site, and is to be multiplied by both coverages. The adsorbate's atoms vibrate harmonically on a rigid slab, with imaginary modes and those under 50 cm⁻¹ raised to that, which understates the entropy of what is loosely bound.", "°C": [200, 300, 400], "forward": {"rev-vdW-DF2_zero_point_change_to_the_top_eV": -0.01, "rev-vdW-DF2_prefactor_over_the_top_at_300_°C_per_s": "1.1e+12", "log10_rate_constant_per_s": {"rev-vdW-DF2": [3.9, 5.3, 6.3], "r²SCAN+rVV10": [3.8, 5.3, 6.3], "optB88-vdW": [3.7, 5.2, 6.2], "RPBE": [-2.3, 0.2, 2.0], "range": [6.2, 5.1, 4.3], "range_without_RPBE": [0.2, 0.1, 0.1]}}, "backward": {"rev-vdW-DF2_zero_point_change_to_the_top_eV": 0.0, "rev-vdW-DF2_prefactor_over_the_top_at_300_°C_per_s": "3.2e+12", "log10_rate_constant_per_s": {"rev-vdW-DF2": [-7.8, -4.3, -1.8], "r²SCAN+rVV10": [-9.0, -5.3, -2.6], "optB88-vdW": [-6.1, -2.9, -0.6], "RPBE": [-5.3, -2.2, 0.0], "range": [3.7, 3.1, 2.6], "range_without_RPBE": [2.9, 2.4, 2.0]}}, "from_the_gas": {"about": "Of an ideal gas that is trapped at every collision, and then either leaves or takes this step, on 15 sites a nm².", "collisions_per_site_and_s_at_10_Pa": [3900.0, 3600.0, 3300.0], "log10_chance_per_collision": {"rev-vdW-DF2": [-6.1, -6.1, -6.0], "r²SCAN+rVV10": [-6.0, -6.0, -5.9], "optB88-vdW": [-5.2, -5.3, -5.3], "RPBE": [-23.0, -20.0, -17.8], "range": [17.8, 14.7, 12.5], "range_without_RPBE": [0.9, 0.8, 0.7]}}}, "in_rev-vdW-DF2": {"apart": {"SiI3OH*": "no bond to the slab", "SiI3*": "Si to 1 Mo and 2 Si; I to 1 Si; I to 1 Mo and 1 Si", "OH*": "O to 1 Mo and 1 Si"}, "along_the_path": {"before": {"eV_against_the_top_on_the_structures_mesh": -0.48, "parting_O1–Si3_Å": 1.68, "bonded": "O to 1 Mo"}, "top": {"eV_against_the_top_on_the_structures_mesh": 0.0, "parting_O1–Si3_Å": 1.74, "bonded": "O to 1 Mo; Si to 1 Mo"}, "after": {"eV_against_the_top_on_the_structures_mesh": -0.79, "parting_O1–Si3_Å": 2.78, "bonded": "O to 1 Mo and 1 Si; Si to 1 Mo and 2 Si"}}, "at_the_top": {"bonds_to_the_slab_Å": {"O1–Mo(s)": [2.26], "Si3–Mo(s)": [3.16]}, "own_bonds_Å": {"O1–H2": 1.0, "O1–Si3": 1.74, "Si3–I4": 2.57, "Si3–I5": 2.46, "Si3–I6": 2.53}, "bader_charge_e": -0.24, "bader_charges_e": {"O1": -1.4, "H2": 0.55, "Si3": 1.74, "I4": -0.3, "I5": -0.41, "I6": -0.42}, "work_function_eV": {"clean": 5.07, "with_it": 4.9}, "d_band_centre_of_the_bonded_atoms_when_clean_eV": -0.1, "largest_move_of_a_slab_atom_Å": 1.19, "wavenumbers_cm-1": "89i 16 20 26 48 52 66 77 99 156 246 265 357 371 596 648 993 3147", "structure_Å": "O1 0.00 0.00 0.75; H2 0.17 -0.98 0.61; Si3 1.11 0.60 1.94; I4 3.51 1.36 2.48; I5 -0.36 2.09 3.23; I6 1.27 -1.65 3.09; Mo(s) 0.70 0.97 -1.17"}}, "notes": ["SiI3OH* is taken as it lands from the gas, with no full bond from its Si to the slab. A form with one may be much lower, and may be the one in which it lands on another face.", "In RPBE the reactant lies above the free molecule at this structure, so that method's rates here mean little."], "notes_on_the_results": {"doubts": ["SiI3* moves an atom of the slab by 0.9 Å, so it doesn't simply lie on the face as that was cut.", "The top moves an atom of the slab by 1.19 Å, so it doesn't simply lie on the face as that was cut."]}, "run_times": ["a search for a fragment's poses with the learned potential PET-MAD (66 atoms): 543 s on 16 vCPUs (AMD EPYC).", "a search for a step's saddles with the learned potential PET-MAD (66 atoms): 3,586 s on 16 vCPUs (Intel Xeon).", "rev-vdW-DF2 search for a saddle and its ends in our DFT code, with the learned potential PET-MAD choosing the steps (66 atoms): 379 s on 16 vCPUs (Intel Xeon).", "rev-vdW-DF2 relaxation of a slab in our DFT code (60 atoms): 35 s on 16 vCPUs (Intel Xeon).", "rev-vdW-DF2 single point on a slab in our DFT code, with a search for lower electronic states, 3 runs (60 to 66 atoms): 21 to 405 s each on 16 vCPUs (AMD EPYC, Intel Xeon).", "r²SCAN+rVV10 single point on a slab in our DFT code, with a search for lower electronic states, 2 runs (60 to 66 atoms): 88 to 94 s each on 16 vCPUs (AMD EPYC, Intel Xeon).", "optB88-vdW single point on a slab in our DFT code, with a search for lower electronic states, 2 runs (60 to 66 atoms): 38 to 82 s each on 16 vCPUs (Intel Xeon).", "RPBE single point on a slab in our DFT code, with a search for lower electronic states, 2 runs (60 to 66 atoms): 33 to 45 s each on 16 vCPUs (Intel Xeon).", "searches for saddles and their ends with a learned potential, and not DFT (66 atoms): 43 s on one shared H100.", "rev-vdW-DF2 force constants of an adsorbate by finite differences in our DFT code (66 atoms): 467 s on 16 vCPUs (AMD EPYC)."]}